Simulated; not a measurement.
{"formula": "TaNb2Ru", "space_group": "F-43m", "property": "relaxed structure and formation energy", "method": {"name": "r²SCAN", "program": "dft", "known_error": "On alloys and other crystals with few anions or none in our tests, it missed measured formation enthalpies by 0.05 eV per atom and volumes by 1.5% on average. Its competing phases and elements may have used any of our builds. Put on one zero, their energies agreed within 0.13 meV per atom in nine of ten, but about one magnetic run in fifty ended in another state."}, "notes": ["A learned potential took the relaxation's first steps, and DFT finished it. No distortion of lower symmetry was looked for, except any that an order of spins or orbitals brings, so the crystal may be unstable against one.", "The values with spin–orbit coupling rest on a further run, with no atom moved. All the others leave it out.", "The hull is built from a list of measured and predicted phases of these elements, in the same method. Most of those were relaxed by a learned potential and then loosely by DFT, which in a few left the potential's cell as it was.", "In our tests the cohesive energies of 22 transition metals missed by 0.4 eV per atom on average, and a compound carries its elements' errors in proportion.", "The states at the Fermi level are averaged over about 0.1 eV.", "A label such as Nb1 counts that element's sites, in the structure's order.", "The formation energy is relative to bcc Ta, bcc Nb and hcp Ru.", "Our list of phases has no other structure of this formula, so none was compared."], "structure": {"cell": {"a": 6.428}, "sites": [["Ta", "4a", 0, 0, 0], ["Nb", "4b", 0.5, 0.5, 0.5], ["Nb", "4c", 0.25, 0.25, 0.25], ["Ru", "4d", 0.75, 0.75, 0.75]], "relaxed_in": "r²SCAN", "before_relaxation": {"source": "a calculated one from the Open Quantum Materials Database", "space_group": "F-43m", "cell": {"a": 6.462}, "sites": [["Ta", "4a", 0, 0, 0], ["Nb", "4b", 0.5, 0.5, 0.5], ["Nb", "4c", 0.25, 0.25, 0.25], ["Ru", "4d", 0.75, 0.75, 0.75]]}}, "values": {"formation_energy_eV_per_atom": -0.262, "energy_above_hull_meV_per_atom": 18, "cohesive_energy_eV_per_atom": 7.04, "band_gap_eV": 0.0, "states_at_fermi_level_per_eV_per_atom": 0.59, "unenhanced_sommerfeld_coefficient_mJ_per_K2_per_mol_of_atoms": 1.39, "density_g_per_cm3": 11.7, "volume_Å3_per_atom": 16.6, "magnetic_order": "none", "formation_energy_with_spin_orbit_eV_per_atom": -0.266, "band_gap_with_spin_orbit_eV": 0.0, "states_at_fermi_level_with_spin_orbit_per_eV_per_atom": 0.59, "dimensions_of_bonding": 3, "is_polar": false, "nearest_neighbours_Å": {"Nb–Nb": 2.78, "Nb–Ru": 2.78, "Ta–Nb": 2.78}, "neighbours": {"Ta": "10 Nb (4 at 2.78 and 6 at 3.21 Å) and 4 Ru at 2.78 Å", "Nb1": "4 Nb at 2.78 Å, 4 Ru at 2.78 Å and 6 Ta at 3.21 Å", "Nb2": "4 Ta at 2.78 Å, 4 Nb at 2.78 Å and 6 Ru at 3.21 Å", "Ru": "10 Nb (4 at 2.78 and 6 at 3.21 Å) and 4 Ta at 2.78 Å"}, "lowest_mixture_of_other_formulas": [{"formula": "Nb3Ru", "space_group": "P4/mmm", "share_of_atoms": 0.5, "formation_energy_eV_per_atom": -0.247, "structure_is_from": "OQMD"}, {"formula": "Ta2NbRu", "space_group": "P4/mmm", "share_of_atoms": 0.5, "formation_energy_eV_per_atom": -0.313, "structure_is_from": "OQMD"}], "energy_above_that_mixture_meV_per_atom": 18}, "notes_on_the_results": {"notes": ["The relaxed crystal is itself among the listed phases, one from OQMD.", "No lower state came from starting with parallel or opposed spins."]}, "run_times": {"relaxation_and_ground_state": ["The learned potential PET-MAD, first guess at the structure, which DFT may not use (4 atoms): 11 s on 4 vCPUs (AMD EPYC).", "r²SCAN single point, 7 runs: from 3 s (4 atoms, 8×8×8 k-mesh, spin-polarised, light settings) to 15 s (8 atoms, 256 k-points, spin-polarised, light settings) on 4 vCPUs (AMD EPYC), summing to 50 s.", "r²SCAN relaxation, 2 runs (4 atoms): 8 s (8×8×8 k-mesh, 6 steps) and 15 s (15×15×15 k-mesh, 4 steps) on 4 vCPUs (AMD EPYC).", "r²SCAN single point with band energies (4 atoms, 9×9×9 k-mesh, bands at 132 k-points): 5 s on 4 vCPUs (AMD EPYC).", "r²SCAN single point with density of states (4 atoms, 13×13×13 k-mesh): 7 s on 4 vCPUs (AMD EPYC).", "r²SCAN+SOC single point with density of states (4 atoms, 13×13×13 k-mesh): 16 s on 16 vCPUs (AMD EPYC).", "Together these used 11 vCPU-minutes."]}}